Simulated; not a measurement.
{"material": "amorphous SiO₂/largely crystalline HfO₂ with an oxide layer of Po, at 3.6×10¹⁴ cations/cm²", "family": "thinner and thicker dipole layers between amorphous silica and largely crystalline hafnia", "design": {"dopant": "Po", "codopant": null, "share": 50, "cations": 4}, "added_cations_1e14_per_cm2": {"Po": 3.63}, "method": "Learned potentials made this structure. NEP89 quenched the two films, and PET-MAD relaxed them, and then, with every mass set to 25 u, melted the middle of the stack at 5000 K, held it at 3200 K for 4.5 ps, cooled it to 1400 K in 9 ps and then to 100 K, and relaxed it. r²SCAN at 500 eV (PAW, Γ point, dipole correction) then relaxed it for up to 12 steps, towards 0.12 eV/Å. Atoms tagged 0 stayed where the potentials put them, and those tagged 2 moved as one body. The undoped stacks' and crystalline oxides' values were calculated beforehand in the DFT code, with the same PAW files. A threshold shift is the vacuum step of a blank, which is the same stack with a layer of HfO₂, less this stack's. The blank's layer has as many cations as this one. What HSE06 adds to the blank is taken from a blank with eight. No cell was tested for whether bonds still join the silica to the hafnia.", "check_against_measurements": "At this dose the method failed its check. With La, Al and Y, mean shifts from the blank were 0.165 V off, where predicting no shift gives 0.166, though the three came out in the measured order. From the stack with no layer, which wasn't the check's zero, they were 0.05 V off. The measured values were interpolated or scaled from other doses, and the other elements and quantities are unchecked at this one. No measured shift was compared for Po.", "limits": "There is no silicon channel, gate metal or fixed charge, and the layer was put at the interface by hand. The potentials have no explicit long-range electrostatics. PET-MAD's energies favour large dipoles more than r²SCAN's do, so it probably exaggerates differences between layers. The slab's free faces can set its gap. The melt's height is fixed by an assumed volume for each oxide, which the added thickness mostly repeats.", "note": "This is one small glass. Its step scatters from glass to glass by 0.6 to 1.2 V, depending on the layer, so only the mean of many is a prediction. A state's shares are as the DFT code divides it among the atoms, and another division would give other shares.", "zero_of_the_shifts": "The blank only adds HfO₂ to HfO₂, which should shift nothing, yet its vacuum step lies 0.21 ± 0.05 V from that of the stack with no layer, for an unknown cause. So the zero of these shifts is unsure by about that much, and those from the blank were mostly more negative than the measured ones.", "threshold_shift_of_all_cells_V": {"mean": -0.795, "standard_error": 0.072, "cells": 125, "mean_from_the_stack_with_no_layer": -0.567}, "r2SCAN": {"vacuum_step_hafnia_less_silica_eV": 1.584, "slab_gap_eV": 1.461, "highest_filled_state_shares": {"Si": 0.0, "O": 0.95, "Hf": 0.04, "Po": 0.0}, "lowest_empty_state_shares": {"Si": 0.03, "O": 0.48, "Hf": 0.0, "Po": 0.49}, "threshold_shift_V": -3.799, "largest_force_left_eV_per_angstrom": 0.661, "dopants": {"Po": {"effective_coordination_number": 3.41, "oxygen_bond_angstrom": 2.045, "share_of_its_oxygens_on_Si": 0.71, "share_of_its_oxygens_on_Hf": 0.29}}, "Si_O_Si_bridges": 36, "oxygens_on_one_Si": 25, "O_O_bonds": 0}, "structure_from_the_learned_potentials": {"cell_angstrom": [10.5, 10.5, 28.0], "elements": "Si O Si Si Si O O Si O O Si O O O O O Si O Si O O O O Si O Si Si O O O O Si O O O Si Si Si O O O Si Si Si Si O Si O O O O O O Si O O Si O O O O O O O O O Si O O Si O O Hf Hf O O O O Hf O Hf O O O O O O O Hf O O O O Hf Hf O O O Hf Hf O O Hf Hf O O O Hf O O O O O O O Hf Hf O Hf O O O O O O O O Hf O Hf O Hf Hf O O Hf O Hf O Hf O Hf Hf O Po Po O O O O O O O Po Po O", "tags": "000101000001100001110101011000110100001110110110101011000011010011101011212221211122111211212222122122212211221122212211112211121211211221221111111111111111", "positions_angstrom": [[4.517, 4.554, 6.157], [3.075, 4.313, 6.851], [4.161, 9.939, 6.174], [2.419, 8.13, 11.187], [8.043, 7.101, 6.24], [4.21, 0.629, 10.234], [4.951, 3.144, 5.501], [3.866, 0.668, 8.655], [1.1, 3.578, 8.517], [8.564, 9.489, 8.606], [5.426, 1.963, 6.518], [7.73, 9.045, 11.318], [3.193, 1.461, 12.63], [9.339, 2.092, 8.246], [1.422, 2.11, 6.41], [8.844, 5.83, 5.644], [1.598, 0.598, 6.991], [2.577, 9.638, 11.651], [3.814, 0.221, 11.776], [4.533, 7.874, 14.049], [9.036, 8.365, 6.302], [4.627, 4.85, 11.657], [6.899, 2.22, 7.083], [5.894, 4.202, 12.47], [2.257, 0.732, 8.469], [4.38, 5.956, 10.546], [5.128, 9.363, 14.067], [7.51, 6.721, 7.738], [4.508, 1.939, 7.872], [8.569, 0.456, 6.349], [0.336, 5.164, 15.197], [0.826, 4.138, 14.032], [5.689, 4.797, 7.264], [4.52, 7.88, 16.816], [2.621, 10.382, 5.955], [6.006, 6.187, 8.036], [9.541, 4.578, 6.359], [8.461, 1.982, 6.864], [3.196, 5.419, 9.515], [5.697, 6.164, 9.617], [5.358, 2.989, 13.416], [9.264, 9.726, 7.139], [4.013, 3.837, 17.931], [0.261, 9.446, 17.876], [1.624, 3.633, 6.964], [8.509, 2.325, 12.745], [8.182, 2.713, 11.238], [5.227, 0.574, 5.703], [3.826, 7.326, 11.201], [0.638, 4.596, 6.1], [8.574, 0.981, 14.973], [5.017, 7.252, 7.316], [10.464, 2.793, 14.164], [0.149, 6.12, 11.694], [9.304, 4.631, 7.993], [4.519, 5.859, 5.166], [5.155, 7.275, 5.689], [0.322, 10.137, 7.183], [6.879, 3.661, 11.257], [0.306, 5.74, 10.069], [6.736, 7.377, 5.305], [0.527, 5.682, 19.043], [4.384, 8.617, 5.268], [4.37, 9.854, 7.814], [1.195, 7.361, 11.892], [9.484, 3.374, 10.414], [8.88, 2.439, 14.355], [8.979, 3.137, 5.842], [0.612, 4.883, 12.591], [10.008, 3.449, 8.878], [10.306, 2.735, 16.894], [1.764, 7.473, 14.765], [3.791, 2.99, 21.313], [1.907, 7.126, 18.651], [9.034, 1.579, 20.828], [3.793, 1.618, 22.788], [2.044, 4.108, 21.011], [7.885, 0.944, 17.76], [0.292, 2.993, 21.309], [7.302, 7.779, 19.15], [5.75, 1.502, 18.554], [2.421, 3.833, 14.14], [5.54, 1.579, 20.827], [3.789, 6.877, 22.759], [3.788, 0.422, 18.74], [0.104, 8.29, 19.078], [0.323, 0.437, 18.463], [2.046, 9.364, 20.999], [10.392, 7.311, 15.238], [4.217, 10.362, 14.982], [7.292, 4.438, 22.832], [0.503, 2.913, 19.259], [3.788, 4.435, 22.834], [0.294, 8.248, 21.28], [5.54, 5.586, 22.397], [9.04, 4.105, 21.017], [7.188, 2.786, 19.249], [3.797, 9.674, 22.818], [9.044, 0.323, 22.405], [3.747, 9.918, 17.016], [5.539, 4.106, 21.022], [0.294, 4.438, 22.826], [7.294, 8.244, 21.284], [6.875, 5.13, 15.508], [0.291, 6.878, 22.751], [5.537, 6.833, 20.805], [1.978, 8.169, 9.561], [8.864, 6.356, 18.656], [5.549, 9.362, 21.002], [2.044, 6.837, 20.801], [9.942, 6.638, 17.04], [6.986, 6.022, 17.369], [7.289, 1.62, 22.789], [0.296, 9.675, 22.818], [0.293, 1.619, 22.779], [7.798, 10.223, 16.208], [3.796, 8.245, 21.281], [7.289, 6.878, 22.76], [0.515, 4.569, 17.312], [5.138, 2.909, 17.152], [8.992, 4.43, 18.18], [6.675, 9.332, 14.634], [9.036, 6.834, 20.802], [7.298, 9.674, 22.823], [3.872, 2.833, 19.235], [3.752, 7.949, 19.196], [2.461, 3.584, 17.416], [2.043, 5.586, 22.39], [9.612, 9.23, 16.692], [7.289, 2.991, 21.315], [7.972, 3.52, 15.139], [9.152, 2.376, 18.502], [9.041, 5.585, 22.392], [4.861, 5.245, 15.477], [2.222, 6.106, 17.005], [5.546, 0.323, 22.406], [2.047, 1.581, 20.826], [2.045, 1.69, 18.458], [9.044, 9.363, 21.0], [2.047, 0.324, 22.404], [9.509, 8.43, 13.768], [5.5, 6.984, 18.515], [3.552, 6.75, 15.461], [8.258, 6.551, 14.911], [3.724, 2.241, 14.477], [1.629, 6.38, 8.712], [9.101, 6.449, 11.863], [6.641, 5.309, 13.358], [4.434, 5.294, 18.428], [2.517, 0.978, 16.609], [5.786, 10.41, 17.173], [1.762, 8.913, 17.393], [7.822, 1.314, 10.445], [9.039, 10.178, 10.513], [7.811, 7.545, 13.122], [5.055, 10.036, 12.551]]}, "structure_after_r2SCAN": {"cell_angstrom": [10.5, 10.5, 28.0], "elements": "Si O Si Si Si O O Si O O Si O O O O O Si O Si O O O O Si O Si Si O O O O Si O O O Si Si Si O O O Si Si Si Si O Si O O O O O O Si O O Si O O O O O O O O O Si O O Si O O Hf Hf O O O O Hf O Hf O O O O O O O Hf O O O O Hf Hf O O O Hf Hf O O Hf Hf O O O Hf O O O O O O O Hf Hf O Hf O O O O O O O O Hf O Hf O Hf Hf O O Hf O Hf O Hf O Hf Hf O Po Po O O O O O O O Po Po O", "tags": "000101000001100001110101011000110100001110110110101011000011010011101011212221211122111211212222122122212211221122212211112211121211211221221111111111111111", "positions_angstrom": [[4.517, 4.554, 6.157], [3.075, 4.313, 6.851], [4.161, 9.939, 6.174], [2.68, 8.161, 11.278], [8.043, 7.101, 6.24], [4.325, 0.697, 10.178], [4.951, 3.144, 5.501], [3.866, 0.668, 8.655], [1.1, 3.578, 8.517], [8.564, 9.489, 8.606], [5.426, 1.963, 6.518], [7.917, 8.979, 11.334], [3.469, 1.489, 12.611], [9.339, 2.092, 8.246], [1.422, 2.11, 6.41], [8.844, 5.83, 5.644], [1.598, 0.598, 6.991], [2.972, 9.644, 11.71], [4.135, 0.291, 11.758], [5.536, 8.044, 13.747], [9.036, 8.365, 6.302], [4.879, 4.778, 11.744], [6.899, 2.22, 7.083], [6.2, 4.207, 12.544], [2.257, 0.732, 8.469], [4.499, 5.849, 10.65], [5.889, 9.623, 13.84], [7.51, 6.721, 7.738], [4.508, 1.939, 7.872], [8.569, 0.456, 6.349], [0.921, 5.538, 14.7], [1.376, 4.37, 13.648], [5.689, 4.797, 7.264], [5.373, 8.187, 16.46], [2.621, 10.382, 5.955], [6.006, 6.187, 8.036], [9.541, 4.578, 6.359], [8.461, 1.982, 6.864], [3.28, 5.317, 9.64], [5.726, 6.143, 9.608], [5.807, 2.95, 13.465], [9.264, 9.726, 7.139], [4.793, 4.528, 17.352], [1.242, 9.857, 17.548], [1.624, 3.633, 6.964], [8.752, 2.246, 12.716], [8.366, 2.714, 11.257], [5.227, 0.574, 5.703], [3.948, 7.174, 11.375], [0.638, 4.596, 6.1], [9.462, 1.11, 14.848], [5.017, 7.252, 7.316], [10.882, 3.12, 13.672], [0.417, 6.201, 11.566], [9.304, 4.631, 7.993], [4.519, 5.859, 5.166], [5.155, 7.275, 5.689], [0.322, 10.137, 7.183], [7.158, 3.764, 11.277], [0.395, 6.047, 9.879], [6.736, 7.377, 5.305], [1.395, 6.098, 18.616], [4.384, 8.617, 5.268], [4.37, 9.854, 7.814], [1.272, 7.582, 11.75], [9.646, 3.394, 10.428], [9.444, 2.568, 14.182], [8.979, 3.137, 5.842], [1.332, 5.014, 12.135], [10.008, 3.449, 8.878], [11.151, 3.051, 16.441], [2.703, 7.875, 14.11], [4.717, 3.587, 20.875], [2.877, 7.396, 18.247], [9.96, 2.176, 20.39], [4.719, 2.215, 22.35], [2.97, 4.705, 20.573], [8.755, 1.209, 17.569], [1.218, 3.59, 20.871], [8.19, 8.268, 18.575], [6.624, 2.031, 18.221], [2.898, 3.937, 13.952], [6.466, 2.176, 20.389], [4.715, 7.475, 22.321], [4.714, 0.988, 18.485], [1.161, 8.706, 18.728], [1.329, 0.845, 18.148], [2.972, 9.962, 20.561], [11.438, 7.636, 14.988], [4.878, 10.46, 14.794], [8.218, 5.036, 22.394], [1.383, 3.426, 18.806], [4.714, 5.033, 22.396], [1.221, 8.845, 20.842], [6.466, 6.183, 21.959], [9.966, 4.702, 20.579], [8.117, 3.27, 18.822], [4.723, 10.271, 22.38], [9.97, 0.92, 21.967], [4.649, 10.221, 16.937], [6.465, 4.703, 20.584], [1.22, 5.035, 22.388], [8.22, 8.842, 20.846], [7.343, 5.022, 15.646], [1.217, 7.475, 22.313], [6.463, 7.43, 20.367], [2.41, 8.197, 9.587], [9.679, 6.658, 18.342], [6.475, 9.96, 20.564], [2.97, 7.435, 20.363], [10.578, 7.023, 16.689], [7.53, 5.993, 17.486], [8.215, 2.217, 22.351], [1.222, 10.273, 22.38], [1.219, 2.216, 22.341], [8.618, 10.418, 16.083], [4.722, 8.842, 20.843], [8.215, 7.475, 22.322], [1.283, 4.9, 16.898], [6.127, 3.507, 16.841], [9.862, 4.763, 17.72], [7.434, 9.646, 14.388], [9.962, 7.431, 20.364], [8.224, 10.272, 22.385], [4.777, 3.473, 18.744], [4.663, 8.671, 18.732], [3.268, 3.976, 16.929], [2.969, 6.183, 21.952], [10.542, 9.629, 16.455], [8.215, 3.589, 20.877], [8.558, 3.578, 15.061], [10.037, 2.707, 18.106], [9.967, 6.183, 21.954], [5.216, 5.412, 15.757], [2.72, 6.584, 16.373], [6.472, 0.921, 21.968], [2.973, 2.179, 20.388], [2.983, 2.219, 18.176], [9.97, 9.96, 20.562], [2.973, 0.921, 21.966], [9.997, 8.349, 13.821], [6.343, 7.406, 18.222], [4.314, 7.148, 15.115], [8.419, 6.631, 15.127], [4.043, 2.262, 14.418], [1.959, 6.491, 8.714], [9.432, 6.234, 12.083], [6.856, 5.339, 13.486], [4.7, 5.996, 18.213], [3.399, 1.292, 16.376], [6.62, 10.836, 16.878], [2.669, 9.223, 16.938], [7.932, 1.346, 10.436], [9.098, 10.173, 10.511], [8.207, 7.481, 13.365], [5.54, 10.277, 12.351]]}, "run_times": ["melt and quench of 2 cells with the learned potential PET-MAD, 64 runs (156 atoms): 1,996 to 5,693 s each on 4 vCPUs (AMD EPYC, Intel Xeon).", "r²SCAN relaxation, 128 runs (156 atoms): 351 to 2,498 s each on 16 vCPUs (AMD EPYC, Intel Xeon).", "HSE06 single point, 4 runs (156 atoms): 860 to 1,402 s each on 16 vCPUs (AMD EPYC, Intel Xeon)."]}